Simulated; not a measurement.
{"formula": "LaCoP", "space_group": "P6_3/mmc", "property": "Bader charges", "method": {"name": "r²SCAN, with Bader's analysis of the density", "program": "our DFT code", "known_error": "In our tests on over 100 crystals, our DFT code's and VASP's mean charges of an element differed by 0.01 e in the median, and by about 0.3 e at most, in perchlorates, where our DFT code's match a calculation with all the electrons."}, "notes": ["A Bader charge is not an oxidation state: in a salt it's usually smaller, and in an alloy it also counts how the atoms share the space.", "Our own script averages the atoms' charges, and gives any maximum of the density on a bond between two like atoms of a non-metal or metalloid to those atoms.", "Electrons between the atoms, as in an electride, count as an atom's unless the density has a maximum there.", "The remaining notes are on the crystal's structure and ground state.", "r²SCAN puts the magnetic metals Cr, Fe and Co too low in energy beside many of their compounds, so one that has been made can seem unstable, most of all where that element is among its competing phases.", "r²SCAN can give a metal moments that are too large, or that the real one lacks, and can choose the wrong order."], "caution": "The crystal's structure or ground state is in some doubt; see the notes after the results.", "structure": {"cell": {"a": 3.941, "c": 8.519}, "sites": [["La", "2a", 0, 0, 0], ["Co", "2c", "1/3", "2/3", 0.25], ["P", "2d", "1/3", "2/3", 0.75]], "relaxed_in": "r²SCAN", "starting_structure": "a calculated one from the Alexandria database"}, "values": {"mean_charges_e": {"La": 1.48, "Co": -0.27, "P": -1.21}, "mean_basin_volumes_Å3": {"La": 21.1, "Co": 15.3, "P": 20.9}}, "ground_state": {"method": "r²SCAN", "program": "our DFT code", "energy_above_hull_meV_per_atom": 195, "magnetic_order": "antiferromagnetic", "kind_of_order_is_decided_in_this_method": false}, "notes_on_the_results": {"notes": ["The remaining notes are on the crystal's structure and ground state.", "Learned potentials relaxed some other structures of this formula and put them higher, and DFT didn't calculate them, so one may still be lower.", "The magnetic order is undecided, since the lowest states are too close to rank with confidence."]}, "run_times": {"this_property": ["Our DFT code, r²SCAN single point with Bader charges (12 atoms, 507 k-points, spin-polarised): 35 s on 16 vCPUs (AMD EPYC)."]}}